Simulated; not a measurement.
{"formula": "TiNbMnRh", "space_group": "P4mm", "property": "altermagnetism and spin splitting", "method": {"name": "r²SCAN", "program": "dft", "known_error": "Its classing of a given order agreed with a second analysis for all 137 antiferromagnets in our tests, so it is as sure as the calculated order and structure."}, "notes": ["The remaining notes are on the crystal's structure and ground state.", "r²SCAN can give a metal moments that are too large, or that the real one lacks, and can choose the wrong order."], "structure": {"cell": {"a": 2.935, "c": 7.099}, "sites": [["Ti", "1a", 0, 0, 0], ["Nb", "1a", 0, 0, 0.5043], ["Mn", "1b", 0.5, 0.5, 0.2355], ["Rh", "1b", 0.5, 0.5, 0.7765]], "relaxed_in": "r²SCAN", "starting_structure": "a calculated one from the Alexandria database"}, "values": {"is_altermagnet": false, "largest_spin_moment_within_a_sphere_μB": 3.18}, "ground_state": {"method": "r²SCAN", "program": "dft", "energy_above_hull_meV_per_atom": 89, "magnetic_order": "antiferromagnetic"}, "notes_on_the_results": {"notes": ["In the calculated order, spins are parallel out to 6.56 Å, and opposed in all of the Mn–Mn pairs at 7.10 Å and in all at 7.68 Å. The real crystal's pattern can be another.", "It isn't an altermagnet, since a translation takes one spin's atoms to the other's, which makes the two spins' bands the same at every k-point. None of the orders that were searched is one."]}}